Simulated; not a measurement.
{"formula": "Ba2Nd2Cu2Ti2O11", "space_group": "P4/mmm", "property": "phonon spectrum", "method": {"name": "harmonic phonons by finite displacements in r²SCAN", "program": "Our DFT code for the forces and phonopy 4.13 for the interpolation, with our own scripts for the force constants and sums", "known_error": "In our tests of r²SCAN, 11 of 136 crystals with a measured structure had an imaginary mode, and in 7 crystals whose lowest mode was at 20i to 73i cm⁻¹, VASP's lay within 9 cm⁻¹ of it."}, "notes": ["The force constants are from frozen waves at 6 distinct wavevectors, on a superlattice that is at least 7 Å across.", "The LO–TO splitting is from Born charges and ε∞ found by perturbation theory in our DFT code with PBEsol+U, on the crystal as relaxed in PBEsol+U, with a U of 7 eV on Cu, so the longitudinal modes and the highest frequency are less sure than the rest.", "The zone's boundary is listed only where a wave doubles the cell.", "The dispersion's lines are in the reciprocal axes of the conventional cell, and run from Γ up to the wave that doubles the primitive cell. A point with * is interpolated, which is least sure for the lowest branches, and can make a real mode imaginary. At ζ = 0 the longitudinal modes have their shift for that direction. On a superlattice under 10 Å across, a low mode with * can be off by half or more, as one was in our test of HfVGe.", "A negative frequency is an imaginary one.", "Our tests of these vibrations against measurement had no crystal with a partly filled 4f shell in the core.", "The remaining notes are on the crystal's structure and ground state.", "Nd is calculated as trivalent, with its 4f electrons held in the core, so their moment and levels are left out. Its PAW file is pslibrary's, regenerated with an added f projector that was set by agreement with VASP.", "r²SCAN can choose the wrong magnetic order, or give one to a crystal that really has none."], "caution": "Some of these results are doubtful; see the notes after them.", "structure": {"cell": {"a": 3.907, "c": 15.822}, "sites": [["Ba", "2g", 0, 0, 0.2665], ["Nd", "1a", 0, 0, 0], ["Nd", "1b", 0, 0, 0.5], ["Cu", "2h", 0.5, 0.5, 0.3929], ["Ti", "2h", 0.5, 0.5, 0.1265], ["O", "1c", 0.5, 0.5, 0], ["O", "2h", 0.5, 0.5, 0.243], ["O", "4i", 0, 0.5, 0.1134], ["O", "4i", 0, 0.5, 0.4032]], "relaxed_in": "r²SCAN", "starting_structure": "a measured one from the Crystallography Open Database"}, "values": {"has_imaginary_modes": true, "most_imaginary_frequency_cm-1": -151, "most_imaginary_at": "A", "highest_frequency_cm-1": 827, "optical_frequencies_at_gamma_cm-1": [-75, -75, 64, 64, 65, 65, 81, 93, 93, 119, 120, 136, 140, 140, 146, 146, 158, 158, 164, 164, 173, 188, 192, 192, 210, 212, 212, 229, 256, 270, 270, 295, 295, 297, 305, 322, 337, 337, 375, 375, 428, 466, 490, 533, 533, 535, 535, 538, 538, 562, 562, 619, 711, 742], "frequencies_at_zone_boundary_cm-1": {"A": [-151, -151, -143, -85, 76, 76, 82, 86, 95, 112, 112, 118, 118, 138, 142, 142, 152, 157, 165, 201, 201, 237, 237, 251, 251, 272, 272, 281, 281, 290, 290, 291, 291, 338, 368, 368, 380, 384, 417, 423, 423, 426, 426, 430, 458, 458, 462, 485, 502, 515, 528, 536, 542, 597, 601, 803, 827], "M": [-151, -151, -143, -85, 76, 76, 80, 89, 94, 111, 111, 119, 119, 138, 142, 142, 153, 156, 165, 198, 198, 248, 248, 251, 251, 262, 262, 280, 280, 291, 291, 295, 295, 338, 368, 368, 380, 384, 415, 423, 423, 426, 426, 432, 458, 458, 461, 484, 503, 515, 528, 537, 542, 593, 604, 803, 827], "R": [-90, 59, 72, 78, 85, 85, 92, 95, 98, 103, 119, 127, 136, 148, 148, 160, 169, 179, 182, 186, 187, 217, 220, 221, 242, 258, 262, 270, 283, 286, 298, 305, 306, 313, 317, 322, 336, 338, 365, 369, 388, 416, 445, 463, 482, 484, 486, 507, 512, 521, 526, 529, 539, 580, 589, 756, 784], "X": [-88, 59, 71, 76, 85, 85, 90, 93, 103, 111, 112, 119, 144, 148, 148, 158, 170, 179, 182, 183, 189, 198, 222, 241, 248, 257, 265, 270, 281, 286, 290, 298, 307, 313, 318, 322, 336, 353, 355, 369, 391, 416, 442, 467, 478, 485, 490, 507, 512, 520, 524, 530, 539, 578, 591, 756, 784], "Z": [-75, -75, 33, 33, 36, 36, 54, 55, 80, 80, 89, 89, 130, 136, 139, 141, 141, 144, 144, 160, 160, 163, 163, 189, 192, 192, 195, 210, 212, 212, 230, 255, 270, 270, 295, 295, 298, 322, 337, 337, 375, 375, 421, 428, 467, 490, 533, 533, 535, 535, 538, 538, 562, 562, 711, 741, 747]}, "dispersion_cm-1": {"(ζ, 0, 0)": {"ζ = 0": [-75, 0, 0, 0, 48, 64, 65, 65, 74, 81, 93, 119, 120, 129, 136, 140, 140, 146, 146, 158, 162, 164, 173, 188, 192, 192, 210, 211, 212, 229, 256, 270, 270, 277, 295, 297, 305, 307, 322, 337, 375, 375, 421, 428, 466, 490, 533, 533, 535, 538, 538, 546, 562, 619, 648, 711, 742], "ζ = 1/4*": [-14, 57, 65, 73, 74, 77, 90, 92, 99, 107, 115, 120, 125, 136, 149, 153, 156, 163, 163, 169, 172, 201, 203, 208, 219, 221, 233, 242, 250, 251, 263, 277, 283, 304, 318, 319, 330, 333, 344, 372, 372, 385, 420, 455, 458, 485, 507, 522, 526, 528, 534, 537, 552, 594, 618, 742, 752], "ζ = 1/2": [-88, 59, 71, 76, 85, 85, 90, 93, 103, 111, 112, 119, 144, 148, 148, 158, 170, 179, 182, 183, 189, 198, 222, 241, 248, 257, 265, 270, 281, 286, 290, 298, 307, 313, 318, 322, 336, 353, 355, 369, 391, 416, 442, 467, 478, 485, 490, 507, 512, 520, 524, 530, 539, 578, 591, 756, 784]}, "(ζ, ζ, 0)": {"ζ = 0": [-75, 0, 0, 0, 48, 64, 65, 65, 74, 81, 93, 119, 120, 129, 136, 140, 140, 146, 146, 158, 162, 164, 173, 188, 192, 192, 210, 211, 212, 229, 256, 270, 270, 277, 295, 297, 305, 307, 322, 337, 375, 375, 421, 428, 466, 490, 533, 533, 535, 538, 538, 546, 562, 619, 648, 711, 742], "ζ = 1/4*": [-44, 55, 70, 81, 90, 92, 93, 94, 98, 104, 109, 110, 120, 133, 148, 151, 161, 164, 181, 196, 214, 218, 222, 226, 236, 246, 248, 250, 280, 300, 301, 304, 308, 309, 316, 318, 324, 346, 350, 357, 401, 405, 441, 447, 457, 464, 466, 482, 512, 524, 537, 547, 551, 593, 614, 755, 778], "ζ = 1/2": [-151, -151, -143, -85, 76, 76, 80, 89, 94, 111, 111, 119, 119, 138, 142, 142, 153, 156, 165, 198, 198, 248, 248, 251, 251, 262, 262, 280, 280, 291, 291, 295, 295, 338, 368, 368, 380, 384, 415, 423, 423, 426, 426, 432, 458, 458, 461, 484, 503, 515, 528, 537, 542, 593, 604, 803, 827]}, "(0, 0, ζ)": {"ζ = 0": [-75, -75, 0, 0, 0, 64, 64, 65, 65, 90, 93, 93, 119, 136, 139, 140, 140, 146, 146, 158, 158, 164, 164, 186, 192, 192, 199, 210, 212, 212, 229, 256, 270, 270, 295, 295, 297, 322, 337, 337, 375, 375, 428, 428, 467, 490, 533, 533, 535, 535, 538, 538, 562, 562, 711, 733, 742], "ζ = 1/4*": [-75, -75, 17, 17, 28, 50, 50, 75, 75, 78, 91, 91, 125, 136, 139, 140, 140, 145, 145, 159, 159, 164, 164, 187, 192, 192, 198, 210, 212, 212, 229, 255, 270, 270, 295, 295, 298, 322, 337, 337, 375, 375, 424, 429, 467, 490, 533, 533, 535, 535, 538, 538, 562, 562, 711, 737, 745], "ζ = 1/2": [-75, -75, 33, 33, 36, 36, 54, 55, 80, 80, 89, 89, 130, 136, 139, 141, 141, 144, 144, 160, 160, 163, 163, 189, 192, 192, 195, 210, 212, 212, 230, 255, 270, 270, 295, 295, 298, 322, 337, 337, 375, 375, 421, 428, 467, 490, 533, 533, 535, 535, 538, 538, 562, 562, 711, 741, 747]}}, "density_of_states": {"bin_width_cm-1": 50, "percent_of_modes": [1, 12, 10, 11, 10, 10, 9, 5, 6, 6, 9, 2, 2, 0, 1, 2, 0], "percent_imaginary": 2.5}, "mean_frequency_cm-1": null, "zero_point_energy_meV_per_atom": null, "vibrational_entropy_J_per_K_mol_atoms": null, "isochoric_heat_capacity_J_per_K_mol_atoms": null}, "ground_state": {"method": "r²SCAN", "program": "our DFT code", "energy_above_hull_meV_per_atom": 0, "magnetic_order_without_4f_moments": "antiferromagnetic"}, "notes_on_the_results": {"notes": ["There are imaginary modes at 6 of the 6 wavevectors that were calculated. The lowest calculated mode is 151i cm⁻¹ at A. It has 92% of its kinetic energy on O. O moves furthest. So the crystal would distort at 0 K, unless zero-point motion prevents it. Heat can make such a structure stable, which harmonic phonons can't show.", "The optical frequencies at Γ are without the shift of the longitudinal modes, which takes none above the highest.", "The sums over the modes don't count as values, since they need every mode to be real. With every imaginary mode, which is 2.5% of all, taken as a real one of the same size, the sums over the zone give a mean frequency of 297 cm⁻¹, a zero-point energy of 55.2 meV per atom, and at 298 K an entropy of 23.9 and a heat capacity of 20.5 J/(K·mol of atoms).", "The forces are those of its calculated antiferromagnetic order at 0 K.", "The remaining notes are on the crystal's structure and ground state.", "Without a U, the gap in r²SCAN of a compound with moments on an open d shell can be several times too narrow."]}, "run_times": {"this_property": ["Our DFT code, r²SCAN single point, 59 runs (spin-polarised): from 55 s (38 atoms, 128 k-points) to 9.1 min (76 atoms, 64 k-points) on 16 vCPUs, summing to 5.4 h.", "Our DFT code, PBEsol+U single point, 2 runs (38 atoms, 16 k-points, spin-polarised): 37 to 53 s each on 4 vCPUs (AMD EPYC).", "Our DFT code, PBEsol+U single point, 2 runs (38 atoms, spin-polarised): 58 s (128 k-points) and 72 s (100 k-points) on 16 vCPUs (AMD EPYC).", "Our DFT code, PBEsol+U search for the lowest filling of the orbitals (38 atoms, 9 k-points, spin-polarised, light settings): 38 s on 4 vCPUs (AMD EPYC).", "Our DFT code, PBEsol+U relaxation (38 atoms, 36 k-points, spin-polarised, 9 steps): 2.3 min on 16 vCPUs (AMD EPYC).", "Our DFT code, PBEsol+U single point with band energies, 3 runs (38 atoms, 100 k-points, spin-polarised): from 55 s (bands at 7 k-points) to 68 s (bands at 42 k-points) on 16 vCPUs (AMD EPYC), summing to 3.0 min.", "Our DFT code, PBEsol+U DFPT permittivity and Born charges with their ground state (38 atoms, 50 k-points, 144-point k-mesh for the field's response in a reduced basis, spin-polarised): 9.0 min on 32 vCPUs (Intel Xeon).", "phonopy, phonon spectrum and thermal properties from given force constants (19 atoms): 3 s on 4 vCPUs (AMD EPYC).", "phonopy, phonon density of states from given force constants (19 atoms): 2 s on 4 vCPUs (AMD EPYC).", "phonopy, phonon dispersion from given force constants (19 atoms): 3 s on 4 vCPUs (AMD EPYC).", "Together these used 93 vCPU-hours."]}}